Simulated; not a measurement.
{"formula": "Ta8Au", "space_group": "I4/mmm", "property": "optical response and colour of a metal", "method": {"name": "r²SCAN", "program": "dft", "known_error": "In our tests on 21 metals, its reflectance near 633 nm missed the measured one by 4 percentage points in the median, but by 19 to 28 in copper, TiN and AuAl₂, and in an earlier test by 38 in VN."}, "notes": ["The spectrum is that of independent particles, without local fields or spin–orbit coupling. The free electrons' damping isn't calculated, but taken as 0.1 eV. The transitions between bands are smeared by 0.1 eV, and their lifetimes, which would smooth peaks and dips, are left out.", "A reflectance is a flat surface's at normal incidence, and the colour is that of its mirror reflection in daylight. They and ε are means over polarisations. The film is free-standing and has that mean ε, and the sunlight is AM1.5G. The sphere is far smaller than the wavelength, and a value for a range is a mean over photon energy.", "The lowest plasmon is taken as the first energy at which ε₁ rises through zero with an ε₂ under 2, or under 5 if that zero is sharp. The strongest peak of energy loss can lie far higher. Over 8 eV ε₁ often grazes zero, so the plasmon can be many eV wide, and another zero could have counted. Its energy hasn't been tested against measurement."], "values": {"unscreened_plasma_energy_of_free_electrons_eV": 4.62, "least_unscreened_plasma_energy_over_polarisations_eV": 3.93, "polarisation_of_plasmon_and_onset": "along c", "lowest_plasmon_eV": 21.31, "interband_onset_eV": null, "reflectance_percent": {"450 nm": 50, "550 nm": 57, "633 nm": 61, "650 nm": 62}, "permittivity_at_633_nm": {"ε1": -6.2, "ε2": 22}, "interband_ε2": {"0.5 eV": 112, "0.75 eV": 66, "1 eV": 48, "1.25 eV": 39, "1.5 eV": 29, "2 eV": 21, "3 eV": 14, "5 eV": 14}, "plasmonic_quality_−ε1/ε2_at_633_nm": 0.28, "colour_CIELAB": {"L*": 80, "a*": 0, "b*": 7, "C*": 7}, "sunlight_absorbed_by_an_opaque_piece_percent": 36, "daylight_through_a_10_nm_film_percent": 22, "width_of_hyperbolic_range_eV": 0.0, "absorption_of_a_small_sphere_in_water_um2_per_um3": {"400 to 700 nm": 15, "700 to 1350 nm": 4.1}, "mean_interband_ε2_from_800_to_2500_nm": 55}, "structure": {"cell": {"a": 9.666, "c": 3.445}, "sites": [["Ta", "8h", 0.3315, 0.3315, 0], ["Ta", "8i", 0.3322, 0, 0], ["Au", "2a", 0, 0, 0]], "relaxed_in": "r²SCAN", "starting_structure": "a calculated one from the Alexandria database"}, "ground_state": {"method": "r²SCAN", "program": "dft", "energy_above_hull_meV_per_atom": 0, "magnetic_order": "none"}, "notes_on_the_results": {"notes": ["The free electrons' plasma energy is 4.62 eV (3.9 across c and 5.7 along c). The plasmon is given for light polarised along c, where the crystal conducts best. That polarisation's ε₁ first rises through zero at 2.45 eV, but with an ε₂ of 14 that is too damped to count as a plasmon. The lowest zero that is sharp, or has little loss, is the plasmon at 21.31 eV.", "Up to 8 eV, the mean ε₂ of the transitions between bands has a local peak of 16 at 5.4 eV. For light polarised along c, the ε₂ of the transitions between bands is already over 1 at 0.3 eV, the lowest energy that is looked at, so no onset is given. A clear window, in which it stays under 1 just above the plasmon, is looked for only where the plasmon lies under 5 eV.", "The absorption of a small sphere of it in water has no strong, clear peak between 0.5 and 5 eV, but rises to 34 μm² per μm³ by 5 eV. The sphere's plasmon needs ε₁ near −3.5 and a small ε₂.", "From 2.46 eV to 3.22 eV, ε₁ is negative for one polarisation and positive for another, and that is the widest of several such stretches. But to count as hyperbolic it has to be larger in size than ε₂ in both, and no such range is 0.05 eV wide. Within that stretch it comes nearest at 2.67 eV, where ε is −3.3 + 15i across c and 3.0 + 14i along c."]}, "run_times": {"this_property": ["r²SCAN single point with independent-particle optics (9 atoms, 375 k-points, 88 empty bands): 10 min on 4 vCPUs (AMD EPYC)."]}}